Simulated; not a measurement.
{"formula": "BaRuSn3", "space_group": "I4mm", "property": "Bader charges", "method": {"name": "r²SCAN, with Bader's analysis of the density", "program": "our DFT code", "known_error": "In our tests on over 100 crystals, our DFT code's and VASP's mean charges of an element differed by 0.01 e in the median, and by about 0.3 e at most, in perchlorates, where our DFT code's match a calculation with all the electrons."}, "notes": ["Sites are numbered by element in the order of the structure's list, and are given only where an element's atoms differ by 0.05 e or more.", "A Bader charge is not an oxidation state: in a salt it's usually smaller, and in an alloy it also counts how the atoms share the space.", "Our own script averages the atoms' charges, and gives any maximum of the density on a bond between two like atoms of a non-metal or metalloid to those atoms.", "Electrons between the atoms, as in an electride, count as an atom's unless the density has a maximum there.", "The values leave out spin–orbit coupling."], "values": {"mean_charges_e": {"Ba": 1.23, "Ru": -0.87, "Sn": -0.12}, "charges_of_unlike_sites_e": {"Sn1": -0.3, "Sn2": -0.03}, "mean_basin_volumes_Å3": {"Ba": 26.9, "Ru": 24.0, "Sn": 27.9}}, "structure": {"cell": {"a": 4.905, "c": 11.186}, "sites": [["Ba", "2a", 0, 0, 0], ["Ru", "2a", 0, 0, 0.3403], ["Sn", "2a", 0, 0, 0.5688], ["Sn", "4b", 0, 0.5, 0.2515]], "relaxed_in": "r²SCAN", "starting_structure": "a calculated one from the Alexandria database"}, "ground_state": {"method": "r²SCAN", "program": "our DFT code", "energy_above_hull_meV_per_atom": 53, "magnetic_order": "none"}, "run_times": {"this_property": ["Our DFT code, r²SCAN single point with Bader charges (5 atoms, 600 k-points): 20 s on 4 vCPUs (AMD EPYC)."]}}